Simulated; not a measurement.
{"formula": "KLiUS3", "space_group": "Cmcm", "property": "altermagnetism and spin splitting", "method": {"name": "r²SCAN", "program": "dft", "known_error": "Its classing of a given order agreed with a second analysis for all 137 antiferromagnets in our tests, so it is as sure as the calculated order and structure."}, "notes": ["These values belong to the calculated collinear order, which may well not be the real one, and another order would have others.", "In the calculated order, spins are opposed in all of the U–U pairs at 4.12 Å and in none at 5.28 Å. The real crystal's pattern can be another.", "The values leave out spin–orbit coupling.", "The remaining notes are on the crystal's structure and ground state.", "A partly filled 5f shell has several states in r²SCAN, and a calculation can end in one that is up to 0.1 eV per atom above the lowest, with another gap and another ranking of the magnetic orders.", "The moments on uranium are the spins alone, without the orbital moment, which opposes the spin and is usually as large or larger. The real moments on uranium, and their order, may be quite different, or they may vanish.", "r²SCAN puts the filled 5f levels of uranium too high and the empty ones too low, so the real gap may be much wider than r²SCAN's.", "With spin–orbit coupling a gap in r²SCAN is usually too narrow, so it needn't be nearer the real one than the gap without.", "r²SCAN can choose the wrong magnetic order, or give one to a crystal that really has none."], "caution": "The crystal's structure or ground state is in some doubt; see the notes after the results.", "values": {"is_altermagnet": false, "largest_spin_moment_within_a_sphere_μB": 1.91}, "structure": {"cell": {"a": 4.12, "b": 13.668, "c": 10.552}, "sites": [["K", "4c", 0, 0.2603, 0.25], ["Li", "4c", 0, 0.5353, 0.25], ["U", "4a", 0, 0, 0], ["S", "4c", 0, 0.9435, 0.25], ["S", "8f", 0, 0.3771, 0.5553]], "relaxed_in": "r²SCAN", "starting_structure": "a calculated one from the Open Quantum Materials Database"}, "ground_state": {"method": "r²SCAN", "program": "dft", "energy_above_hull_meV_per_atom": 0, "magnetic_order": "antiferromagnetic"}, "notes_on_the_results": {"notes": ["It isn't an altermagnet, since a translation takes one spin's atoms to the other's, which makes the two spins' bands the same at every k-point. Of the orders that were searched, the best altermagnet lies 15 meV per U higher. That compares the best order of each sort on the structure and k-points of the search's rougher runs, and so leaves out what each gains by relaxing.", "The remaining notes are on the crystal's structure and ground state.", "In its magnetic order, a distortion shifts atoms by up to 0.01 Å, which is averaged out in the structure that is given."]}}